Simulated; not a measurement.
{"formula": "KClO4", "space_group": "Pnma", "property": "spin–orbit splittings at the band edges", "method": {"name": "r²SCAN with spin–orbit coupling", "program": "dft", "known_error": "In our tests on 11 semiconductors with no atom heavier than tellurium, r²SCAN's split-off energies were typically 5% under the measured ones (in Carrier and Wei, arXiv:cond-mat/0403409), while its gaps are usually too narrow, and its spin splittings have had only one test against measurement (Sakano et al., arXiv:1205.3005)."}, "notes": ["The bands, and so the gap, were made self-consistent with spin–orbit coupling, with no atom moved.", "The crystal has an inversion, which with time reversal keeps every level twofold, so no band's spins are split.", "Coordinates of k are in the reciprocal axes of the conventional cell.", "The remaining notes are on the crystal's structure and ground state.", "The gap in r²SCAN is typically 20 to 30% too narrow, by our tests."], "caution": "The crystal's structure or ground state is in some doubt; see the notes after the results.", "values": {"r²SCAN_gap_without_the_coupling_eV": 6.76, "r²SCAN_gap_with_the_coupling_eV": 6.76, "valence_top_at": "near k = (0, 0, 0.33)", "conduction_bottom_at": "Γ", "valence_spin_splitting_meV": 0, "valence_spin_splitting_coefficient_α_eV_Å": 0, "conduction_spin_splitting_meV": 0, "conduction_spin_splitting_coefficient_α_eV_Å": 0}, "measured": ["Measured: band gap 6.0 eV (approximate value)."], "structure": {"cell": {"a": 8.788, "b": 5.636, "c": 7.238}, "sites": [["K", "4c", 0.1807, 0.25, 0.1593], ["Cl", "4c", 0.0701, 0.25, 0.6874], ["O", "4c", 0.1951, 0.25, 0.5571], ["O", "4c", 0.4264, 0.25, 0.9084], ["O", "8d", 0.0809, 0.0406, 0.8041]], "relaxed_in": "r²SCAN", "starting_structure": "a measured one from the Crystallography Open Database"}, "ground_state": {"method": "r²SCAN", "program": "dft", "energy_above_hull_meV_per_atom": 28, "magnetic_order": "none"}, "notes_on_the_results": {"notes": ["Without the coupling, neither edge is a threefold level that lies clear of the other bands, so no split-off energy is given.", "The remaining notes are on the crystal's structure and ground state.", "Only estimates put some other structures of this formula higher, so one may still be lower. They rest partly on a stored DFT result in the DFT code's r²SCAN+rVV10, shifted by a fit to the scale of the DFT code's r²SCAN, and partly on structures that a learned potential relaxed, and DFT didn't."]}, "run_times": {"this_property": ["r²SCAN+SOC single point with band energies (24 atoms, 24 k-points, with a search for the band edges over many further k-points): 19 s on 16 vCPUs (AMD EPYC)."]}}